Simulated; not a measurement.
{"formula": "Sc6PSe3S2", "space_group": "C2/m", "property": "orbital make-up of the electronic states", "method": {"name": "r²SCAN, with Löwdin's projections of the states", "program": "our DFT code", "known_error": "In our tests on 61 crystals, our DFT code and VASP agreed within 0.05 eV on a centre and 1 point on a share nine times in ten, but another choice of orbitals often changes a share by 10 to 60% of itself, and typically moves a centre by 0.1 eV, or by 0.3 for an early metal's d and 0.7 for a metal's p."}, "notes": ["Our DFT code projects the states on free atoms' orbitals, made orthogonal by Löwdin's method, and our own script averages over energy, so counts and shares are approximate.", "A shell's centre is the mean energy of the middle 80% of its filled states, over all its element's atoms, and its marks are the means around their 10% and 90% points. Its count includes its share of the bonds, so a formally empty shell has one too.", "Energies are from the Fermi level, and states are counted down to −17 eV. A shell may have gaps between its marks, so its centre is a mean and needn't be a level. Weight in a distant band can pull a mark far out, and the centre too.", "Densities of states are of both spins, and are converged to about 5%, except beside narrow peaks and in dips. Those at the Fermi level are averaged over about 0.1 eV, so beside a steep edge they take in its tail.", "The rest of the states lies in shells that aren't named, such as most elements' outer s, or in no orbital, as between the atoms. Most metals' empty p shells aren't projected on, so their neighbours' counts and shares take in part of that weight.", "The d shell of Sc is wide enough to take in part of the neighbours' states, so its weight in the filled states and at the Fermi level can be too high.", "These states are calculated without spin–orbit coupling, which would split Se 4p."], "structure": {"cell": {"a": 6.529, "b": 11.314, "c": 6.623, "beta": 109.14}, "sites": [["Sc", "4i", 0.25, 0, 0.7773], ["Sc", "8j", 0.2361, 0.1622, 0.2229], ["P", "2a", 0, 0, 0], ["Se", "2d", 0, 0.5, 0.5], ["Se", "4h", 0, 0.1685, 0.5], ["S", "4g", 0, 0.3336, 0]], "relaxed_in": "r²SCAN", "starting_structure": "a calculated one from the Alexandria database"}, "values": {"filled_shells": {"Sc 3d": {"electrons_per_atom": 1.9, "centre_eV": -3.33, "lower_mark_eV": null, "upper_mark_eV": -0.3}, "P 3p": {"electrons_per_atom": 4.0, "centre_eV": -3.9, "lower_mark_eV": -5.7, "upper_mark_eV": -3.2}, "Se 4p": {"electrons_per_atom": 4.8, "centre_eV": -4.76, "lower_mark_eV": -6.3, "upper_mark_eV": -3.4}, "S 3p": {"electrons_per_atom": 4.8, "centre_eV": -5.64, "lower_mark_eV": -6.7, "upper_mark_eV": -4.3}}, "states_at_the_fermi_level_per_eV_per_atom": 0.44, "mean_states_per_eV_per_atom_in_ranges_from_the_fermi_level": {"−1.5 to 0 eV": 0.27, "−0.3 to 0 eV": 0.43, "0 to 0.3 eV": 0.43, "0 to 1.5 eV": 0.85}, "shares_at_the_fermi_level_percent": {"Sc 3d": 88, "Se 4p": 4, "S 3p": 1, "P 3p": 1, "the rest": 7}, "states_at_the_fermi_level_per_eV_per_atom_of_its_element": {"Sc 3d": 0.78, "P 3p": 0.031, "Se 4p": 0.063, "S 3p": 0.039}}, "ground_state": {"method": "r²SCAN", "program": "our DFT code", "energy_above_hull_meV_per_atom": 20, "magnetic_order": "none"}, "notes_on_the_results": {"notes": ["Part of Sc 3d lies far down, among the s bands, which pull its lower mark down to −9.0 eV, so that isn't given as a value.", "Within 1.5 eV of the Fermi level the density of states, per eV and atom and averaged over about 0.1 eV, is highest (1.72) at the upper end of that range. Within 1.5 eV of the Fermi level it is lowest (0.070) at the lower end of that range."]}, "run_times": {"this_property": ["Our DFT code, r²SCAN single point with density of states (12 atoms, 294 k-points, 1,584-point k-mesh for the density of states): 47 s on 16 vCPUs (AMD EPYC)."]}}